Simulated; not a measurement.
{"material": "amorphous SiO₂/largely crystalline HfO₂ with an oxide layer of 75% Ga and 25% Nb", "family": "dipole layers between amorphous silica and largely crystalline hafnia", "design": {"dopant": "Nb", "codopant": "Ga", "share": 75}, "added_cations_1e14_per_cm2": {"Ga": 5.44, "Nb": 1.81}, "method": "Learned potentials made this structure. NEP89 quenched the two films, and PET-MAD relaxed them, and then, with every mass set to 25 u, melted the middle of the stack at 5000 K, held it at 3200 K for 4.5 ps, cooled it to 1400 K in 9 ps and then to 100 K, and relaxed it. r²SCAN at 500 eV (PAW, Γ point, dipole correction) then relaxed it for up to 12 steps, towards 0.12 eV/Å. Atoms tagged 0 stayed where the potentials put them, and those tagged 2 moved as one body. The undoped stacks' and crystalline oxides' values were calculated beforehand in the DFT code, with the same PAW files. A threshold shift is the vacuum step of a blank, which is the same stack with a layer of HfO₂, less this stack's.", "check_against_measurements": "This method missed its check: for six elements, differences between mean shifts were 0.32 V off, where 0.25 was allowed and predicting no change gives 0.44. That supports a large change's direction, and not its size. The other quantities are unchecked. No measured shift was compared for Ga. No measured shift was compared for Nb.", "limits": "There is no silicon channel, gate metal or fixed charge, and the layer was put at the interface by hand. The potentials have no explicit long-range electrostatics. PET-MAD's energies favour large dipoles more than r²SCAN's do, so it probably exaggerates differences between layers. The slab's free faces can set its gap. The melt's height is fixed by an assumed volume for each oxide, which the added thickness mostly repeats.", "note": "This is one small glass. Its step scatters from glass to glass by 0.6 to 1.2 V, depending on the layer, so only the mean of many is a prediction. A state's shares are as the DFT code divides it among the atoms, and another division would give other shares.", "zero_of_the_shifts": "The blank only adds HfO₂ to HfO₂, which should shift nothing, yet its vacuum step lies 0.26 ± 0.05 V from that of the stack with no layer, for an unknown cause. So the zero of these shifts is unsure by about that much, and those from the blank were mostly more negative than the measured ones.", "threshold_shift_of_all_cells_V": {"mean": 0.107, "standard_error": 0.062, "cells": 126, "mean_from_the_stack_with_no_layer": 0.369}, "r2SCAN": {"vacuum_step_hafnia_less_silica_eV": -1.047, "slab_gap_eV": 3.595, "highest_filled_state_shares": {"O": 0.94, "Si": 0.0, "Hf": 0.05, "Ga": 0.0, "Nb": 0.0}, "lowest_empty_state_shares": {"O": 0.3, "Si": 0.0, "Hf": 0.05, "Ga": 0.02, "Nb": 0.63}, "threshold_shift_V": -0.613, "largest_force_left_eV_per_angstrom": 0.1, "dopants": {"Ga": {"effective_coordination_number": 4.15, "oxygen_bond_angstrom": 1.865, "share_of_its_oxygens_on_Si": 0.22, "share_of_its_oxygens_on_Hf": 0.61}, "Nb": {"effective_coordination_number": 4.35, "oxygen_bond_angstrom": 1.898, "share_of_its_oxygens_on_Si": 0.0, "share_of_its_oxygens_on_Hf": 0.67}}, "Si_O_Si_bridges": 46, "oxygens_on_one_Si": 4, "O_O_bonds": 0}, "structure_from_the_learned_potentials": {"cell_angstrom": [10.5, 10.5, 29.0], "elements": "O O O O O O Si O O O O Si O Si O O O O O O Si Si O O O Si O O Si Si O O Si O O O Si Si O O O Si O Si O Si O O O O O Si Si Si O O Si Si O Si O Si O Si O O O Si O O O Si O Hf Hf O O Hf O Hf Hf O O Hf O O Hf O O O O O Hf Hf Hf O O O O O O Hf O Hf O O O Hf O Hf O Hf Hf Hf O O Hf O O O O O O Hf O O O O O O O O Hf O O O Hf Hf O O Hf Hf O O O O Ga Ga O O O O Ga O O Nb O O O O Ga Nb O Ga Ga O", "tags": "0111001010010010101010111001010000101100101101000110011100100100110111011222112211222222211111112221222212221112211111212111122211211221212221111111111111111111111111", "positions_angstrom": [[5.513, 0.102, 5.607], [9.587, 0.754, 9.928], [9.162, 4.57, 11.698], [6.397, 7.123, 10.332], [1.048, 9.253, 6.371], [4.401, 6.578, 8.495], [4.326, 3.577, 9.728], [0.268, 1.223, 5.566], [0.215, 0.26, 12.455], [9.171, 1.807, 7.552], [7.974, 6.078, 5.438], [4.454, 2.168, 12.401], [6.774, 4.021, 6.416], [9.333, 6.546, 8.18], [7.712, 4.051, 14.133], [2.059, 8.61, 8.684], [8.05, 0.479, 12.073], [5.366, 3.629, 8.498], [9.345, 6.505, 9.799], [2.837, 3.448, 9.058], [5.185, 7.655, 9.404], [8.251, 4.642, 6.216], [4.521, 4.897, 10.673], [8.204, 6.949, 12.268], [4.798, 3.689, 12.953], [6.03, 10.327, 8.621], [4.247, 4.987, 6.453], [6.338, 0.091, 10.18], [10.263, 1.562, 8.704], [2.508, 8.182, 10.176], [8.074, 7.434, 7.625], [4.642, 2.486, 6.199], [9.298, 1.867, 5.932], [9.106, 3.44, 5.494], [9.694, 8.977, 11.35], [2.879, 0.58, 6.106], [6.516, 10.478, 11.794], [1.76, 5.804, 11.576], [4.71, 0.629, 8.08], [7.489, 8.835, 5.511], [0.285, 8.538, 13.869], [4.408, 0.924, 6.49], [2.179, 6.607, 10.248], [0.499, 9.034, 12.366], [7.22, 0.104, 7.568], [4.507, 5.151, 12.289], [5.75, 8.758, 8.384], [9.016, 5.047, 7.606], [2.831, 7.26, 6.55], [1.597, 1.796, 10.834], [1.847, 8.896, 11.492], [1.318, 0.357, 6.486], [1.547, 7.996, 7.277], [1.544, 3.163, 10.007], [2.998, 5.744, 12.635], [1.418, 4.296, 11.165], [7.268, 7.373, 6.191], [4.265, 6.544, 6.873], [6.406, 8.912, 12.29], [5.257, 3.793, 6.885], [1.049, 0.831, 8.023], [6.629, 7.33, 11.927], [5.643, 7.14, 6.231], [7.098, 10.354, 5.956], [4.464, 2.333, 10.767], [4.099, 8.388, 10.378], [0.276, 7.023, 7.559], [9.426, 0.091, 11.36], [5.602, 6.304, 12.671], [0.21, 3.07, 9.117], [8.124, 0.929, 5.294], [9.355, 6.122, 11.366], [2.226, 9.898, 20.06], [0.462, 1.859, 23.275], [0.462, 7.114, 23.274], [5.715, 3.012, 23.697], [7.686, 1.98, 18.811], [8.934, 3.442, 18.257], [9.216, 8.264, 23.698], [9.213, 9.699, 22.17], [0.672, 0.535, 19.466], [7.555, 6.547, 15.322], [2.207, 8.262, 23.7], [7.462, 7.115, 23.279], [7.462, 0.61, 21.689], [3.962, 0.61, 21.687], [2.212, 4.448, 22.177], [5.713, 8.263, 23.706], [9.213, 5.821, 23.647], [7.653, 4.981, 17.708], [5.736, 10.096, 20.038], [10.132, 7.073, 16.651], [5.658, 8.536, 18.469], [9.233, 7.396, 14.893], [9.042, 8.724, 18.004], [9.504, 7.332, 19.409], [7.466, 3.336, 21.882], [3.962, 5.861, 21.692], [0.465, 5.853, 21.694], [9.171, 9.223, 15.866], [0.464, 3.327, 21.885], [3.962, 7.112, 23.278], [5.709, 0.572, 23.644], [2.211, 9.697, 22.168], [4.908, 1.998, 18.571], [0.462, 8.577, 21.875], [2.215, 5.82, 23.648], [5.714, 4.452, 22.173], [4.183, 9.905, 17.901], [3.788, 0.706, 19.598], [10.14, 5.579, 14.436], [5.712, 9.7, 22.174], [9.216, 4.45, 22.176], [7.36, 5.99, 19.536], [4.573, 7.01, 17.713], [0.082, 2.323, 18.706], [2.029, 3.341, 18.495], [5.643, 7.322, 20.013], [2.21, 3.009, 23.705], [7.01, 2.842, 16.404], [3.963, 3.335, 21.888], [5.775, 4.798, 20.007], [2.205, 4.673, 20.116], [3.991, 5.964, 19.552], [7.173, 10.084, 17.882], [9.211, 0.569, 23.642], [3.963, 8.583, 21.889], [0.462, 0.603, 21.69], [4.763, 0.856, 15.781], [9.174, 10.07, 19.871], [7.461, 5.862, 21.694], [1.774, 3.487, 16.357], [0.713, 5.319, 16.166], [9.213, 3.011, 23.702], [5.71, 5.821, 23.646], [0.284, 9.83, 17.821], [7.463, 1.866, 23.271], [0.663, 6.243, 19.68], [7.462, 8.584, 21.888], [2.211, 0.567, 23.641], [3.961, 1.862, 23.273], [6.154, 1.362, 17.248], [9.651, 3.524, 16.286], [8.998, 4.631, 19.973], [2.35, 1.184, 17.834], [1.184, 0.796, 15.411], [0.472, 2.448, 15.567], [3.902, 5.74, 16.54], [5.238, 4.975, 15.566], [0.528, 4.897, 18.18], [7.353, 7.548, 18.097], [2.328, 7.16, 19.46], [9.39, 4.135, 13.453], [3.569, 4.628, 18.016], [2.37, 6.166, 15.748], [3.14, 0.197, 16.417], [3.103, 1.693, 13.151], [0.345, 6.548, 11.996], [5.563, 0.978, 12.622], [0.219, 2.817, 13.704], [1.379, 1.796, 12.632], [7.03, 4.702, 15.734], [2.285, 2.012, 20.045], [7.483, 0.442, 19.77], [0.519, 9.608, 15.87], [2.37, 9.142, 15.829]]}, "structure_after_r2SCAN": {"cell_angstrom": [10.5, 10.5, 29.0], "elements": "O O O O O O Si O O O O Si O Si O O O O O O Si Si O O O Si O O Si Si O O Si O O O Si Si O O O Si O Si O Si O O O O O Si Si Si O O Si Si O Si O Si O Si O O O Si O O O Si O Hf Hf O O Hf O Hf Hf O O Hf O O Hf O O O O O Hf Hf Hf O O O O O O Hf O Hf O O O Hf O Hf O Hf Hf Hf O O Hf O O O O O O Hf O O O O O O O O Hf O O O Hf Hf O O Hf Hf O O O O Ga Ga O O O O Ga O O Nb O O O O Ga Nb O Ga Ga O", "tags": "0111001010010010101010111001010000101100101101000110011100100100110111011222112211222222211111112221222212221112211111212111122211211221212221111111111111111111111111", "positions_angstrom": [[5.513, 0.102, 5.607], [9.589, 0.72, 9.906], [9.197, 4.484, 11.61], [6.422, 7.097, 10.309], [1.048, 9.253, 6.371], [4.401, 6.578, 8.495], [4.33, 3.559, 9.722], [0.268, 1.223, 5.566], [0.256, 0.128, 12.39], [9.171, 1.807, 7.552], [7.974, 6.078, 5.438], [4.501, 2.121, 12.362], [6.774, 4.021, 6.416], [9.333, 6.546, 8.18], [7.79, 3.753, 13.994], [2.059, 8.61, 8.684], [8.107, 0.392, 12.061], [5.366, 3.629, 8.498], [9.337, 6.48, 9.784], [2.837, 3.448, 9.058], [5.204, 7.643, 9.399], [8.251, 4.642, 6.216], [4.532, 4.879, 10.656], [8.222, 6.86, 12.248], [4.785, 3.651, 12.916], [6.03, 10.327, 8.621], [4.247, 4.987, 6.453], [6.364, 0.065, 10.175], [10.263, 1.562, 8.704], [2.526, 8.117, 10.151], [8.074, 7.434, 7.625], [4.642, 2.486, 6.199], [9.298, 1.867, 5.932], [9.106, 3.44, 5.494], [9.706, 8.886, 11.25], [2.879, 0.58, 6.106], [6.565, 10.432, 11.785], [1.785, 5.755, 11.544], [4.71, 0.629, 8.08], [7.489, 8.835, 5.511], [0.272, 8.38, 13.785], [4.408, 0.924, 6.49], [2.187, 6.539, 10.195], [0.49, 8.898, 12.298], [7.22, 0.104, 7.568], [4.519, 5.121, 12.27], [5.75, 8.758, 8.384], [9.016, 5.047, 7.606], [2.831, 7.26, 6.55], [1.636, 1.716, 10.765], [1.866, 8.798, 11.472], [1.318, 0.357, 6.486], [1.547, 7.996, 7.277], [1.562, 3.119, 10.008], [3.023, 5.746, 12.597], [1.473, 4.224, 11.195], [7.268, 7.373, 6.191], [4.265, 6.544, 6.873], [6.442, 8.864, 12.274], [5.257, 3.793, 6.885], [1.049, 0.831, 8.023], [6.654, 7.282, 11.906], [5.643, 7.14, 6.231], [7.098, 10.354, 5.956], [4.495, 2.3, 10.732], [4.111, 8.341, 10.38], [0.276, 7.023, 7.559], [9.461, 0.001, 11.313], [5.627, 6.262, 12.649], [0.208, 3.059, 9.143], [8.124, 0.929, 5.294], [9.367, 6.042, 11.331], [2.326, 9.557, 19.907], [0.564, 1.5, 23.133], [0.564, 6.755, 23.131], [5.817, 2.654, 23.554], [7.803, 1.648, 18.683], [9.042, 3.116, 18.129], [9.318, 7.905, 23.556], [9.315, 9.34, 22.027], [0.783, 0.204, 19.331], [7.64, 6.219, 15.244], [2.309, 7.903, 23.557], [7.564, 6.757, 23.136], [7.564, 0.251, 21.546], [4.063, 0.251, 21.544], [2.314, 4.089, 22.034], [5.815, 7.904, 23.564], [9.315, 5.463, 23.505], [7.739, 4.644, 17.583], [5.833, 9.743, 19.899], [10.23, 6.768, 16.538], [5.755, 8.18, 18.335], [9.283, 7.115, 14.81], [9.142, 8.398, 17.92], [9.627, 7.001, 19.303], [7.568, 2.977, 21.74], [4.064, 5.502, 21.549], [0.567, 5.494, 21.552], [9.207, 8.924, 15.796], [0.566, 2.968, 21.742], [4.064, 6.753, 23.136], [5.811, 0.213, 23.501], [2.313, 9.338, 22.026], [5.027, 1.618, 18.42], [0.564, 8.218, 21.733], [2.317, 5.461, 23.506], [5.816, 4.094, 22.03], [4.254, 9.52, 17.756], [3.892, 0.353, 19.457], [10.236, 5.346, 14.301], [5.814, 9.342, 22.032], [9.318, 4.092, 22.033], [7.448, 5.641, 19.406], [4.696, 6.639, 17.571], [0.177, 1.974, 18.532], [2.118, 3.0, 18.34], [5.716, 6.979, 19.883], [2.312, 2.65, 23.562], [7.135, 2.485, 16.251], [4.065, 2.976, 21.745], [5.873, 4.446, 19.861], [2.305, 4.322, 19.972], [4.084, 5.608, 19.412], [7.262, 9.748, 17.751], [9.313, 0.21, 23.5], [4.065, 8.225, 21.747], [0.564, 0.244, 21.548], [4.83, 0.531, 15.652], [9.264, 9.732, 19.732], [7.563, 5.503, 21.552], [1.841, 3.166, 16.223], [0.792, 5.028, 16.043], [9.315, 2.652, 23.559], [5.812, 5.462, 23.504], [0.383, 9.513, 17.684], [7.565, 1.507, 23.129], [0.77, 5.894, 19.552], [7.563, 8.225, 21.745], [2.313, 0.208, 23.498], [4.063, 1.503, 23.13], [6.271, 1.012, 17.09], [9.718, 3.268, 16.143], [9.101, 4.282, 19.838], [2.451, 0.858, 17.694], [1.218, 0.506, 15.272], [0.526, 2.159, 15.441], [3.997, 5.378, 16.412], [5.343, 4.622, 15.45], [0.61, 4.564, 18.047], [7.47, 7.219, 18.004], [2.429, 6.804, 19.299], [9.46, 3.926, 13.331], [3.679, 4.258, 17.875], [2.468, 5.831, 15.636], [3.227, -0.152, 16.296], [3.166, 1.584, 13.088], [0.358, 6.495, 11.932], [5.64, 0.965, 12.593], [0.278, 2.622, 13.592], [1.456, 1.632, 12.557], [7.13, 4.364, 15.623], [2.383, 1.663, 19.895], [7.569, 0.107, 19.628], [0.56, 9.334, 15.744], [2.41, 8.84, 15.656]]}, "run_times": ["melt and quench of 2 cells with the learned potential PET-MAD, 64 runs (166 atoms): 2,062 to 4,913 s each on 4 vCPUs (AMD EPYC, Intel Xeon).", "r²SCAN relaxation, 128 runs (166 atoms): 105 to 1,262 s each on 16 vCPUs (AMD EPYC, Intel Xeon).", "HSE06 single point, 4 runs (166 atoms): 441 to 734 s each on 16 vCPUs (AMD EPYC)."]}